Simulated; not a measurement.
{"formula": "BaAgAsS4", "space_group": "I-4", "property": "spin–orbit splittings at the band edges", "method": {"name": "r²SCAN with spin–orbit coupling", "program": "dft", "known_error": "In our tests on 11 semiconductors with no atom heavier than tellurium, r²SCAN's split-off energies were typically 5% under the measured ones (in Carrier and Wei, arXiv:cond-mat/0403409), while its gaps are usually too narrow, and its spin splittings have had only one test against measurement (Sakano et al., arXiv:1205.3005)."}, "notes": ["The bands, and so the gap, were made self-consistent with spin–orbit coupling, with no atom moved.", "Coordinates of k are in the reciprocal axes of the conventional cell.", "The remaining notes are on the crystal's structure and ground state.", "r²SCAN+rVV10 puts Cu's and Ag's filled d levels too high, so such a compound's gap is typically 0.6 to 1.1 eV too narrow, and can close."], "structure": {"cell": {"a": 7.256, "c": 7.755}, "sites": [["Ag", "2a", 0, 0, 0], ["Ba", "2b", 0, 0, 0.5], ["As", "2c", 0, 0.5, 0.25], ["S", "8g", 0.1526, 0.2802, 0.121]], "relaxed_in": "r²SCAN+rVV10", "starting_structure": "a calculated one from the Alexandria database"}, "values": {"r²SCAN_gap_without_the_coupling_eV": 1.87, "r²SCAN_gap_with_the_coupling_eV": 1.86, "valence_top_at": "Γ", "conduction_bottom_at": "near k = (0.77, 0.1, 0)", "valence_spin_splitting_meV": 0, "valence_spin_splitting_coefficient_α_eV_Å": "under 0.05", "conduction_spin_splitting_meV": 8}, "ground_state": {"method": "r²SCAN+rVV10", "program": "dft", "energy_above_hull_meV_per_atom": 133, "magnetic_order": "none"}, "notes_on_the_results": {"notes": ["Without the coupling, neither edge is a threefold level that lies clear of the other bands, so no split-off energy is given.", "Spins at the valence edge: the band's two branches lie within 1 meV of each other. Near Γ they have no splitting that is linear in k, or one with a coefficient under 0.05 eV Å. The fit gives about 0.032, which is too small to be resolved here.", "Spins at the conduction edge: the band's two branches lie 8.0 meV apart. The edge is a valley away from the k-points at which time reversal makes them meet, so it has no linear coefficient."]}, "run_times": {"this_property": ["r²SCAN single point, 2 runs (7 atoms): 9 s (4×4×4 k-mesh) and 11 s (192 k-points) on 4 vCPUs (AMD EPYC).", "r²SCAN single point with band energies, 3 runs (7 atoms, 4×4×4 k-mesh): from 10 s (bands at 13 k-points) to 16 s (bands at 42 k-points) on 4 vCPUs (AMD EPYC), summing to 36 s.", "r²SCAN+SOC single point with band energies (7 atoms, 4×4×4 k-mesh, with a search for the band edges over many further k-points): 19 s on 16 vCPUs (AMD EPYC).", "Together these used 8.8 vCPU-minutes."]}}